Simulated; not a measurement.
{"formula": "LiCa3OsO6", "space_group": "R-3c", "property": "surface energy and band edges", "of": {"face": "(0 1 -1 2)", "termination": "half a plane of LiCa, with O at 0.59 Å beneath it as cut"}, "method": {"name": "r²SCAN on a slab, with HSE06 for the band edges that are marked so", "program": "dft", "known_error": "Magnets with a gap are untested, and on ten faces of other crystals ionisation energies were on average 0.8 eV too low in r²SCAN and 0.4 eV off in HSE06, and up to 1.7 and 1.1 too low."}, "notes": ["The slab was started in the crystal's magnetic order, and no other was tried at the face.", "The moments are sizes, for each element's outermost atoms, however deep those lie. Each is within a sphere whose radius is about 0.4 of its atom's shortest bond, so a change in that bond at the face changes the value by that alone.", "The cut leaves half of one plane on each side, and a face that ends in a whole plane can have very different values.", "The cut breaks 20.2 Ca–O (2.31 to 2.75 Å) and 10.1 Li–O (2.22 Å) bonds per nm², for the two new faces together.", "The slab's atoms weren't shaken in DFT, so any distortion that orders the orbitals at the face may have been missed. In our tests with a U on six faces whose ions have a choice of orbitals, shaking lowered two surface energies, by 12 and 23%.", "The slab is bare and stoichiometric. A learned potential (PET-OMat) chose its cut and starting positions, from which r²SCAN relaxed it, with its middle held. A reconstruction may have been missed.", "The remaining notes are on the crystal's structure and ground state.", "With spin–orbit coupling a gap in r²SCAN is usually too narrow, so it needn't be nearer the real one than the gap without.", "The magnetic orders were compared without spin–orbit coupling, which is strong on Os, and can change which is lowest.", "r²SCAN can choose the wrong magnetic order, or give one to a crystal that really has none."], "caution": "The crystal's structure or ground state is in some doubt; see the notes after the results.", "structure": {"cell": {"a": 9.254, "c": 10.748}, "sites": [["Li", "6a", 0, 0, 0.25], ["Ca", "18e", 0.3542, 0, 0.25], ["Os", "6b", 0, 0, 0], ["O", "36f", 0.0288, 0.1847, 0.3937]], "relaxed_in": "r²SCAN", "starting_structure": "a measured one from the Crystallography Open Database", "slab": {"atoms": 110, "thickness_A": 22.3, "surface_cell": {"a": 6.43, "b": 9.25, "gamma": 90.0}}}, "values": {"surface_energy_J_per_m2": 1.18, "ionisation_energy_eV": 2.76, "electron_affinity_eV": 1.3, "ionisation_energy_hse06_eV": 3.57, "electron_affinity_hse06_eV": 0.86, "gap_at_face_eV": 1.47, "tensile_surface_stress_averaged_over_directions_N_per_m": 0.6, "outer_atoms_move_out_from_slab_middle_A": {"Li": -0.15, "Ca": -0.29}, "moment_within_spheres_of_topmost_atoms_μB": {"Os": 1.26}, "their_moment_within_spheres_in_the_crystal_μB": {"Os": 1.31}}, "ground_state": {"method": "r²SCAN", "program": "dft", "energy_above_hull_meV_per_atom": 0, "magnetic_order": "antiferromagnetic"}, "notes_on_the_results": {"notes": ["The values leave out spin–orbit coupling, which takes the crystal's gap from 1.47 to 1.19 eV, and can move both band edges.", "The remaining notes are on the crystal's structure and ground state.", "Without a U, the gap in r²SCAN of a compound with moments on an open d shell can be several times too narrow."]}, "run_times": {"this_property": ["The learned potential PET-OMat, first guess at the structure, which DFT may not use (22 atoms): 9 s on 4 vCPUs (AMD EPYC).", "The learned potential PET-OMat, screening and relaxations of candidate slabs, 4 runs: from 68 s (at most 96 atoms, 1 face) to 7.1 min (at most 96 atoms, 9 faces) on 16 vCPUs, summing to 15 min.", "r²SCAN relaxation in a fixed cell, 6 runs (spin-polarised, cell with vacuum): from 45 s (110 atoms, 6 k-points, 4 steps) to 4.0 min (132 atoms, 4 k-points, 10 steps) on 16 vCPUs (AMD EPYC), summing to 10 min.", "r²SCAN single point, 16 runs (spin-polarised): from 7 s (22 atoms, 4×4×4 k-mesh) to 8.1 min (66 atoms, 81 k-points, cell with vacuum) on 16 vCPUs (AMD EPYC), summing to 27 min.", "r²SCAN single point with band energies, 3 runs (spin-polarised, cell with vacuum): from 3.0 min (110 atoms, 12 k-points, bands at 17 k-points) to 7.4 min (132 atoms, 9 k-points, bands at 17 k-points) on 16 vCPUs (AMD EPYC), summing to 14 min.", "r²SCAN single point with band energies (22 atoms, 32 k-points, bands at 1 k-point, spin-polarised): 14 s on 4 vCPUs (AMD EPYC).", "HSE06 single point (22 atoms, 32 k-points, spin-polarised): 20 s on 16 vCPUs (AMD EPYC).", "HSE06 single point, 3 runs (4 k-points, spin-polarised, cell with vacuum): from 1.9 min (66 atoms) to 5.0 min (88 atoms) on 16 vCPUs (AMD EPYC), summing to 9.5 min.", "Together these used 20 vCPU-hours.", "These runs were for 4 cuts of its faces together."]}}